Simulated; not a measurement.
{"title": "A matched pair for the selective deposition of Ru: Ru(tmm)(CO)₃, with BuSH as the inhibitor, on O-covered Ru and on SiO₂", "precursor": "Ru(tmm)(CO)₃ [tricarbonyl(trimethylenemethane)ruthenium]", "inhibitor": "BuSH [butanethiol]", "series": ["Selective deposition: Ru(tmm)(CO)₃ [tricarbonyl(trimethylenemethane)ruthenium], after BuSH [butanethiol], on two surfaces. The first is each member in turn, and the second is amorphous SiO₂ with 4.1 OH per nm²"], "method": "Plane-wave PAW DFT, on periodic slabs. Learned potentials quenched any glass and proposed the poses and paths, and r²SCAN+rVV10 refined the lowest, so it gives the structures, bond lengths and charges. The other functionals' energies are single points on those structures, with hybrids only where the slab has a gap. A lower pose or path may exist, and only a few sorts of first reaction were searched. On a layer those were up to three sorts at what is left of the surface, and one attack on the inhibitor.", "known_errors": "Such calculations failed our test of whether they predict a measured selectivity. A kinetic rule, which we fixed beforehand, turned their energies into a call of growth on one surface, on the other, or with no selectivity. It was right for 22 of 50 published cases (44%), where always saying “no selectivity” is right for 25. Of the 25 selective cases it got 6 and had 3 backwards, and it called 9 of the other 25 selective. Where all the functionals agreed it was right for 19 of 38. On 24 further cases it got 11, as does that same guess. This tests the slabs, the energies and that rule together, and says nothing of any one energy's accuracy. The simpler comparisons of rates that are given here weren't tested themselves, and neither they nor the methods' agreement should be read as a forecast of whether or where a film grows. Each surface is one small, ideal patch, which is taken to stay as it is. A rate is that of the most reactive site that was found, however scarce, so a face with few such sites can seem as reactive as one with many. Steps, grain boundaries, dirt, later reactions, the precursor's decomposition in the gas and the growth of nuclei are left out, so a ratio of first steps' rates isn't a film's selectivity. This method's transition states missed our check against measurements: r²SCAN+rVV10 put 18 of 19, mostly of small molecules on silicon and metals, lower against the gas than experiments do, and was off by 0.38 eV on average (76% of their mean size, or 3.7 decades in a rate at 250 °C), and rev-vdW-DF2 by 0.30 eV (59%). A second check judged r²SCAN+rVV10's mean errors by pass marks that we fixed beforehand. Its measurements are mostly of small molecules, and its desorptions mostly of weakly bound ones, near 200 K. The 55 free-energy barriers to desorption from metals were 22% off, mostly too high, which passes, but is no better than guessing one value for all (rev-vdW-DF2 was 30% off, mostly too low, and misses). Without Au and Ag r²SCAN+rVV10's error is 32%, which would miss. The 31 on bare oxides and graphite were 18% off, which passes (rev-vdW-DF2 was 29% off, and misses). The 20 prefactors of desorption were 1.5 decades off, mostly too high, which only just passes, but is no better than guessing one value for all. The 16 free-energy barriers to a first reaction on metals were 26% off, mostly too low, which misses (rev-vdW-DF2 was 26% off, mostly too low, and misses). The 14 free-energy barriers to a layer's decomposition on metals were 51% off, mostly too high, which misses, and is no better than guessing one value for all (rev-vdW-DF2 was 50% off, and misses). The worst was four times too high, in a perfect layer that left its fragments no free site, and 3 more layers gave no value. The 10 chances that a precursor reacts at a collision were 4.2 decades off, too high in 8, which misses, and is no better than guessing one value for all (rev-vdW-DF2 was 4.0 decades off, too high in 8, and misses). About half of those references are our estimates from the dose that saturates a face, whereas the calculation is for its best site. The 12 chances that H₂ or CH₄ reacts at a collision with a metal were 1.6 decades off, too high in 12, which passes (rev-vdW-DF2 was 1.0 decades off, too high in 10, and passes). The 43 full layers' densities were 27% off, which misses. On metals the outcome was right for 42 of 43 molecules that react on heating, and 18 of 27 that leave whole, which misses. Another 5 of its slowest cases hadn't ended. No rate was checked for a precursor of Mo, Ru or Hf, on a native oxide, or for any precursor on a layer. The SiO₂ slab isn't in its lowest form. The values here count from the slab as it was prepared, unless they say otherwise.", "definitions": "Energies are electronic ones, in eV, with no zero-point term. A binding energy, a top and a reaction energy count from the surface and the molecule apart, and are negative where they lie lower. A reaction's top is its highest saddle, or what stands in for one, and its products may lie higher still. Its barrier is that top above the whole molecule's bound state, as it's given. No barrier was searched between that state and the gas or a path's start, so the desorption barrier is taken as the binding's size. A reaction's values are those of the site where its path was followed, and its product may lie lower at another. A table of the fastest reaction's rates takes each method's own fastest at each temperature. But on a layer each reaction's way in from the gas was followed too, and gives the top where it's the harder step. A layer's loss counts from the intact layer, with any co-reactant apart. It's that of one of the better-held molecules, so a weaker one may go sooner, and the last ones later. A method that has no value for it is given r²SCAN+rVV10's in the fates. Those and the uptakes are a freshly dosed layer's, before any co-reactant. A star marks what is bound to the surface, and ·H a molecule or ligand that has taken up a hydrogen.", "rates": {"about": "Rates are by transition-state theory, from each named method's energies on r²SCAN+rVV10's structures, with a value for each temperature. The spread is the range of the methods' logarithms. rev-vdW-DF2 and optB88-vdW are close kin, so their agreement shows little. Gases are ideal, with their translation, rigid rotation, symmetry number and spin. Calculated vibrations are r²SCAN+rVV10's harmonic ones, of the whole molecule and of the surface's light atoms that it engages. A small imaginary one counts as real, and any under 50 cm⁻¹ is raised to that. Estimated vibrations come from a rule of ours, which turns a gas's rigid motions into soft vibrations and is fitted to calculated ones, so their prefactors are only typical ones. On 919 calculated states, most of them outside that fit, it misses the free energy's thermal part by 12% on average (about 13-fold in a rate at 280 °C), and by far more with bulky ligands, so it's shifted to match a like calculated state where there is one. For a bulky precursor that is bonded or reacting on an insulator's layer, that shift instead comes from fits of ours to how tightly its structure is held, made on about 4,000 calculated states. With each face left out in turn, they miss those states' thermal part by 5% on average (about threefold in a rate at 250 °C). They're less sure in the most crowded states, and at a top that is no saddle. On a conductor's layer the same fits are used, and are less sure, since they were made on insulators. They're corrected there by half of their mean miss on the clean face, for that precursor or else for others. Every site is taken to cover 0.2 nm², to match the calculated one, to ignore its neighbours and to trap each molecule that strikes it while it's empty. Desorption follows from that by detailed balance. “At once” marks a constant over kT/h, about 10¹³ s⁻¹, where this theory fails and no spread is given. A reaction's rate is how fast an unreacted site is converted for good, if that were its only reaction. A product can fall back until its by-product leaves, or until a further step uses it up, which is assumed to take a second. Only the time that a site spends unreacted is counted, so a rate can exceed that step's. A layer's group that leaves as a molecule counts as lost only once it's in the gas. An H atom that splits off an arriving molecule on a metal is assumed not to return. The rate includes the wait for a molecule, so it can't exceed the collisions, and methods that all reach that limit may still differ on the barrier. Tunnelling, other conformers and a weakly bound molecule's free gliding are left out, so the spread isn't the whole error. These are single steps on an ideal face, and not rates of growth.", "celsius": [150, 250, 350], "pressures_Pa": {"precursor": 10, "inhibitor": 100}}, "surfaces": {"O-covered Ru": {"is": "Ru(0001), with a quarter layer of O in hcp hollows (2×2)", "work_function_eV": {"r²SCAN+rVV10": 5.29}}, "SiO₂": {"is": "amorphous SiO₂ with 4.1 OH per nm²", "note": "This is one patch of 1.5 nm² of one glass, whose sites differ from each other and from other patches'. It has strained small rings, and hollows about 5 Å deep.", "its_form_here": "These are the values of another form of the surface, 0.02 eV below the prepared one in r²SCAN+rVV10, to which it relaxed once a molecule was taken off.", "slab's_band_edges_from_the_vacuum_eV": {"r²SCAN+rVV10": {"highest_filled": -7.92, "lowest_empty": -1.73}, "HSE06-D3(BJ)": {"highest_filled": -8.86, "lowest_empty": -1.55}}}}, "precursor_on_the_clean_surfaces": {"O-covered Ru": {"cell": "1.01 nm², 68 atoms before the gas, 3×3 k-points and 540 eV", "whole_molecule": {"held_by": "9 bonds between its C and the face's Ru, 3 bonds between its Ru and the face's Ru and 3 bonds between its O and the face's Ru", "shortest_distances_Å": {"its C to the face's Ru": 2.17, "its Ru to the face's Ru": 2.71, "its O to the face's Ru": 2.16}, "its_most_stretched_bond": "C–O, by 8%", "bader_charge_of_the_bound_molecule_e": -1.22, "binding_energy_eV": {"r²SCAN+rVV10": -3.38, "rev-vdW-DF2": -2.79, "optB88-vdW": -2.49, "spread": "0.89 eV (26%)"}, "vibrations": "calculated", "desorption": {"log10_prefactor_per_second_at_250_C": 20.7, "log10_rate_constant_per_second": {"r²SCAN+rVV10": [-19.3, -11.6, -6.4], "rev-vdW-DF2": [-12.2, -5.9, -1.6], "optB88-vdW": [-8.6, -3.0, 0.8], "spread": [10.7, 8.6, 7.2]}}}, "fastest_reaction_by_r²SCAN+rVV10_at_250_C": {"equation": "Ru(tmm)(CO)₃ → C₇H₅O₃Ru* + H*, by C–H scission, on the face's metal atoms", "doubts": ["Some of these results are doubtful; see the notes after them."], "sort": "scission of one of its C–H bonds on the face's metal atoms", "lengths_at_its_top_Å": {"C–H, parting": 1.64}, "bader_charge_of_the_gas's_atoms_at_its_end_e": -1.11, "reaction_energy_eV": {"r²SCAN+rVV10": -2.56, "rev-vdW-DF2": -2.05, "optB88-vdW": -1.79, "spread": "0.77 eV (30%)"}, "vibrations": "calculated", "log10_prefactor_per_second_at_250_C": 14.1, "notes_on_the_results": {"doubts": ["By r²SCAN+rVV10 at 250 °C its H could return within a second, so its rate holds only if that H is carried off.", "Its reaction energy is that of a lower form of the product, to which no way was calculated."]}}, "other_reactions": [{"equation": "Ru(tmm)(CO)₃ → Ru(tmm)(CO)₂* + CO*", "r²SCAN+rVV10": {"reaction_energy_eV": -3.43}, "notes_on_the_results": {"doubts": ["At 250 °C its product mostly falls back."]}}]}, "SiO₂": {"cell": "1.45 nm², 101 atoms before the gas, 1×1 k-points and 540 eV", "whole_molecule": {"held_by": "1 hydrogen bond between its O and the face's H", "shortest_distances_Å": {"its O to the face's H": 2.04}, "bader_charge_of_the_bound_molecule_e": 0.04, "binding_energy_eV": {"r²SCAN+rVV10": -0.86, "rev-vdW-DF2": -0.73, "optB88-vdW": -1.06, "HSE06-D3(BJ)": -0.93, "ωB97M-V": -0.89, "spread": "0.33 eV (38%)"}, "vibrations": "calculated", "desorption": {"log10_prefactor_per_second_at_250_C": 17.6, "log10_rate_constant_per_second": {"r²SCAN+rVV10": [8.8, 10.5, 11.6], "rev-vdW-DF2": [10.3, 11.7, 12.7], "optB88-vdW": [6.3, 8.5, 9.9], "HSE06-D3(BJ)": [7.9, 9.8, 11.0], "ωB97M-V": [8.4, 10.2, 11.4], "spread": [4.0, 3.2, 2.8]}}}, "fastest_reaction_by_r²SCAN+rVV10_at_250_C": {"equation": "O–H* + Ru(tmm)(CO)₃ → O–Ru(CO)₃(tmm·H)*", "doubts": ["Some of these results are doubtful; see the notes after them."], "sort": "addition of the face's O–H to its tmm ligand and its Ru", "lengths_at_its_top_Å": {"O–H, parting": 1.51, "H–C, forming": 1.3, "Ru–O, forming": 3.41}, "bader_charge_of_the_gas's_atoms_at_its_end_e": 0.73, "reaction_energy_eV": {"r²SCAN+rVV10": -1.23, "rev-vdW-DF2": -1.05, "optB88-vdW": -1.39, "HSE06-D3(BJ)": -1.19, "ωB97M-V": -1.33, "spread": "0.34 eV (28%)"}, "vibrations": "calculated", "log10_prefactor_per_second_at_250_C": 12.0, "notes_on_the_results": {"doubts": ["By r²SCAN+rVV10 at 250 °C its product mostly falls back, so its rate rests on the assumed further step, and would be higher if that is quicker.", "Its reaction energy is that of a lower form of the product, to which no way was calculated."]}}, "other_reactions": [{"equation": "Ru(tmm)(CO)₃ → Ru(tmm)(CO)₂* + CO", "doubts": ["Some of these results are doubtful; see the notes after them."], "r²SCAN+rVV10": {"reaction_energy_with_the_by_product_in_the_gas_eV": 0.93}, "notes_on_the_results": {"doubts": ["Its saddle is very loose, or another motion's."]}}]}}, "inhibitor_on_the_clean_surfaces": {"O-covered Ru": {"cell": "1.01 nm², 68 atoms before the gas, 3×3 k-points and 540 eV", "whole_molecule": {"held_by": "1 bond between its S and the face's Ru and 1 hydrogen bond between its H and the face's O", "shortest_distances_Å": {"its S to the face's Ru": 2.4, "its H to the face's O": 2.27}, "bader_charge_of_the_bound_molecule_e": 0.14, "binding_energy_eV": {"r²SCAN+rVV10": -1.9, "rev-vdW-DF2": -1.67, "optB88-vdW": -1.74, "spread": "0.23 eV (12%)"}, "vibrations": "calculated", "desorption": {"log10_prefactor_per_second_at_250_C": 18.1, "log10_rate_constant_per_second": {"r²SCAN+rVV10": [-3.4, 0.7, 3.5], "rev-vdW-DF2": [-0.7, 2.9, 5.3], "optB88-vdW": [-1.5, 2.3, 4.8], "spread": [2.7, 2.2, 1.8]}}}, "fastest_reaction_by_r²SCAN+rVV10_at_250_C": {"equation": "BuSH → SBu* + H*, by S–H scission, on the face's metal atoms", "doubts": ["Some of these results are doubtful; see the notes after them."], "sort": "scission of its S–H bond on the face's metal atoms", "lengths_at_its_top_Å": {"S–H, parting": 1.69}, "bader_charge_of_the_gas's_atoms_at_its_end_e": -0.36, "vibrations": "calculated and estimated", "log10_prefactor_per_second_at_250_C": 13.1, "notes_on_the_results": {"doubts": ["Its reaction energy is that of a lower form of the product, to which no way was calculated."]}}, "other_reactions": [{"equation": "BuSH → SBu* + H*, by S–H scission, with the H going to the face's O", "doubts": ["Some of these results are doubtful; see the notes after them."], "notes_on_the_results": {"doubts": ["Its reaction energy is that of a lower form of the product, to which no way was calculated."]}}]}, "SiO₂": {"cell": "1.45 nm², 101 atoms before the gas, 1×1 k-points and 540 eV", "whole_molecule": {"held_by": "2 hydrogen bonds between its S and the face's H", "shortest_distances_Å": {"its S to the face's H": 2.17}, "bader_charge_of_the_bound_molecule_e": 0.09, "binding_energy_eV": {"r²SCAN+rVV10": -0.94, "rev-vdW-DF2": -0.9, "optB88-vdW": -1.14, "HSE06-D3(BJ)": -1.03, "ωB97M-V": -0.94, "spread": "0.24 eV (26%)"}, "vibrations": "calculated", "desorption": {"log10_prefactor_per_second_at_250_C": 17.4, "log10_rate_constant_per_second": {"r²SCAN+rVV10": [7.6, 9.5, 10.8], "rev-vdW-DF2": [8.1, 9.9, 11.1], "optB88-vdW": [5.2, 7.5, 9.1], "HSE06-D3(BJ)": [6.5, 8.6, 10.0], "ωB97M-V": [7.6, 9.5, 10.8], "spread": [2.9, 2.4, 2.0]}}}, "fastest_reaction_by_r²SCAN+rVV10_at_250_C": {"equation": "OH* + BuSH → SBu* + H₂O", "sort": "condensation of its S–H with the face's O–H group", "lengths_at_its_top_Å": {"S–H, parting": 1.68, "Si–O, parting": 1.74, "H–O, forming": 1.16, "Si–S, forming": 2.47}, "desorption_barrier_of_the_by_product_eV": {"r²SCAN+rVV10": 0.2, "rev-vdW-DF2": 0.06, "optB88-vdW": 0.13, "HSE06-D3(BJ)": 0.06, "ωB97M-V": 0.17, "spread": "0.14 eV (70%)"}, "vibrations": "calculated", "log10_prefactor_per_second_at_250_C": 11.9}, "other_reactions": [{"equation": "BuSH → SBu* + H*, by S–H scission, opening one of the face's Si–O bonds", "notes_on_the_results": {"doubts": ["At 250 °C its product mostly falls back.", "A path with a saddle 0.12 eV lower was passed over, for its poorer product or its other stages."]}}]}}, "inhibitor_layers": {"O-covered Ru": {"form": "a layer of C₄H₉S from BuSH, held by S–Ru bonds (BuSH → C₄H₉S* + ½ H₂)", "molecules_in_the_cell": 10, "molecules_per_nm2": 5.7, "height_Å": 6.7, "bonds_to_the_face": {"S–Ru": {"for_each_molecule": 2.7, "mean_Å": 2.44}}, "share_of_the_face_hidden_from_above": 0.98, "widest_opening_from_above_Å": 0.7, "widest_opening_with_one_missing_Å": 1.4, "energy_of_adding_the_first_eV": {"r²SCAN+rVV10": -2.21, "rev-vdW-DF2": -1.95, "optB88-vdW": -1.94, "spread": "0.27 eV (12%)"}, "loss_by_heat": {"equation": "C₄H₉S* → C₄H₉* + S*", "doubts": ["Its top is the highest structure on the lowest way through all that DFT's search calculated, and may be no true saddle.", "Some of these results are doubtful; see the notes after them."], "vibrations": "calculated and estimated", "log10_rate_of_crossing_its_top_per_molecule_per_second": {"r²SCAN+rVV10": [5.4, 7.0, 8.1], "rev-vdW-DF2": [5.3, 6.9, 8.0], "optB88-vdW": [5.8, 7.3, 8.4], "spread": [0.5, 0.4, 0.4]}, "notes_on_the_results": {"doubts": ["An approximate top stands in for its transition state, so its rate is rough. By r²SCAN+rVV10 at 250 °C its product mostly falls back, so its rate of crossing is an upper limit on its decomposing by this path.", "In C₄H₉S* → C₄H₉* + S* nothing was followed to the gas. Its products were reached by no joined path, and may still lie far above their lowest places. So the molecule may decompose nearly as fast as it crosses that top.", "The layer is crowded, in that its weakest molecule gains 0.9 eV less than a lone one in r²SCAN+rVV10. Any one molecule's loss can relieve that, so a fast loss may only thin the layer.", "Some states of C₄H₉S* → C₄H₉* + S* were found at another of the layer's molecules than its first path, so the atoms that are listed for those may be a bystander's."]}}}, "SiO₂": {"form": "a layer of C₄H₉S from BuSH, held by S–Si bonds, in place of some of the face's OH (BuSH + OH* → C₄H₉S* + H₂O)", "molecules_in_the_cell": 5, "molecules_per_nm2": 3.4, "height_Å": 3.5, "bonds_to_the_face": {"S–Si": {"for_each_molecule": 1.0, "mean_Å": 2.11}}, "share_of_the_face_hidden_from_above": 0.94, "widest_opening_from_above_Å": 1.6, "widest_opening_with_one_missing_Å": 2.4, "face's_protons_left_in_the_cell": {"O–H": 1}, "energy_of_adding_the_first_eV": {"r²SCAN+rVV10": 0.24, "rev-vdW-DF2": 0.19, "optB88-vdW": 0.06, "HSE06-D3(BJ)": 0.06, "ωB97M-V": 0.2, "spread": "0.18 eV (75%)"}, "notes_on_the_results": {"doubts": ["By r²SCAN+rVV10 this form wouldn't be taken up in 100 s at 100 Pa and then stay for a second, between 100 and 300 °C, so the layer may not form.", "At 200 °C, with the inhibitor at 100 Pa and what it gives off at 0.1 Pa, this layer's free energy is about 1.7 eV a cell above that of the clean face, by r²SCAN+rVV10 and a lone molecule's thermal terms. So it would fill only with more of the inhibitor, or less of that gas."]}}}, "precursor_on_a_full_layer": {"O-covered Ru": {"note": "These take the layer as given, though r²SCAN+rVV10 doesn't show it to stay at 150 or 250 or 350 °C.", "cell": "1.76 nm², with 259 atoms in the slab and its layer, 2×2 k-points and a cutoff of 540 eV", "whole_molecule": {"held_by": "no bond or hydrogen bond, going by distances", "shortest_distances_Å": {"its O to an inhibitor's H": 2.47}, "height_of_its_Ru_above_the_undisturbed_layer's_highest_heavy_atom_Å": 2.7, "bader_charge_of_the_bound_molecule_e": -0.01, "binding_energy_eV": {"r²SCAN+rVV10": -0.44, "rev-vdW-DF2": -0.29, "optB88-vdW": -0.52, "spread": "0.23 eV (52%)"}, "vibrations": "estimated", "desorption": {"log10_rate_constant_per_second": {"r²SCAN+rVV10": ["at once", "at once", "at once"], "rev-vdW-DF2": ["at once", "at once", "at once"], "optB88-vdW": [12.7, "at once", "at once"]}}}}, "SiO₂": "It wasn't calculated, since this layer isn't shown to stay at any of these temperatures, by any of the methods."}, "precursor_on_a_layer_with_one_molecule_missing": {"O-covered Ru": {"note": "These take the layer as given, though r²SCAN+rVV10 doesn't show it to stay at 150 or 250 or 350 °C.", "cell": "1.76 nm², with 245 atoms in the slab and its layer, 2×2 k-points and a cutoff of 540 eV", "whole_molecule": {"held_by": "no bond or hydrogen bond, going by distances", "shortest_distances_Å": {"its C to an inhibitor's H": 2.67}, "height_of_its_Ru_above_the_undisturbed_layer's_highest_heavy_atom_Å": 2.2, "bader_charge_of_the_bound_molecule_e": -0.01, "binding_energy_eV": {"r²SCAN+rVV10": -0.47, "rev-vdW-DF2": -0.32, "optB88-vdW": -0.53, "spread": "0.21 eV (45%)"}, "vibrations": "estimated", "desorption": {"log10_rate_constant_per_second": {"r²SCAN+rVV10": ["at once", "at once", "at once"], "rev-vdW-DF2": ["at once", "at once", "at once"], "optB88-vdW": [12.6, "at once", "at once"]}}}, "fastest_reaction_by_r²SCAN+rVV10_at_250_C": {"equation": "Ru(tmm)(CO)₃ → C₇H₅O₃Ru* + H*, by C–H scission, on the face's metal atoms", "doubts": ["Some of these results are doubtful; see the notes after them."], "sort": "scission of one of its C–H bonds on the face's metal atoms", "lengths_at_its_top_Å": {"C–H, parting": 1.62}, "reaction_energy_eV": {"r²SCAN+rVV10": 1.03, "rev-vdW-DF2": 1.39, "optB88-vdW": 1.26, "spread": "0.36 eV (35%)"}, "vibrations": "estimated", "log10_prefactor_per_second_at_250_C": 10.8, "notes_on_the_results": {"doubts": ["By r²SCAN+rVV10 at 250 °C its H could return within a second, so its rate holds only if that H is carried off.", "Its saddle wasn't followed down to the reactants and the products.", "The search met a form of the layer that lies 0.23 eV below the one that it was given, and its energies count from that.", "The search moved inhibitors by up to 1.8 Å across the face, and the energies include that. No barrier to those moves was calculated, so the layer may block more than this shows."]}}, "notes_on_the_results": {"doubts": ["The search met a form of the layer that lies 0.23 eV below the one that it was given, and its energies count from that."]}}, "SiO₂": "It wasn't calculated, since this layer isn't shown to stay at any of these temperatures, by any of the methods."}, "comparison": {"about": "These are calculated steps on ideal slabs, and no forecast of whether or where a film grows, even where the methods agree. A rule that we built on such steps called 22 of 50 published cases of selective deposition rightly (44%), where always saying “no selectivity” gets 25. What follows comes from the same states as the rates above. The precursor's uptake is how often an empty site gains it for at least a second. Where the bound molecule stays that long, every collision is assumed to count, less any that a calculated saddle before that state turns back. Otherwise it's the collisions times the chance of its likeliest reaction that leaves its central atom there. It has a range where a product can fall back or carry that atom off, or where the whole molecule, if it ignored its neighbours, would fill most sites but leaves within a second, as the further step that uses that state up takes a second or no time. Where r²SCAN+rVV10 has a by-product leave within that second, its calculated exit is the further step, and gives no range. By our own criterion the inhibitor stays where a lone molecule takes the layer's form within 100 s at 100 Pa, and then can't return to the gas within a second. A form that loses an H to a metal, or an acidic one to a bare metallic nitride's N or a metal's adsorbed O (whose hop to the metal is assumed), stays instead unless it's over 0.2 eV uphill in free energy, with that H adsorbed or gone as H₂ at 0.1 Pa, and always where we lack the H's energy. The layer is then taken to be complete, unless heat removes one of its molecules, or takes one over the top of a scission on a metal (other than a β hydrogen's), within a second, which may only thin it, and the precursor then has no rate. Nor has it where a form that wouldn't last crosses such a top, or loses one of two fragments other than H, sooner than it returns to the gas. Otherwise, where no form stays the surface is taken to be clean, though a few molecules may still break there, and where only another form does, whose layer wasn't calculated, the precursor has no rate. A layer is full by our own cut-off on what a further molecule gains, and a missing molecule's site is as it was before the inhibitor came. Further bonds, cross-links and reactions of a molecule's leftover ligands are left out, and only a few sorts of loss were searched. A form that has given off a by-product is assumed not to return, though on a hydroxylated oxide it might, by taking a neighbouring OH's proton.", "the_inhibitor's_fate": {"O-covered Ru": {"r²SCAN+rVV10": ["thins or decomposes", "thins or decomposes", "thins or decomposes"], "rev-vdW-DF2": ["thins or decomposes", "thins or decomposes", "thins or decomposes"], "optB88-vdW": ["thins or decomposes", "thins or decomposes", "thins or decomposes"]}, "SiO₂": {"r²SCAN+rVV10": ["reacts too slowly to stay", "reacts too slowly to stay", "reacts too slowly to stay"], "rev-vdW-DF2": ["reacts too slowly to stay", "reacts too slowly to stay", "reacts too slowly to stay"], "optB88-vdW": ["reacts too slowly to stay", "reacts too slowly to stay", "reacts too slowly to stay"], "HSE06-D3(BJ)": ["reacts too slowly to stay", "reacts too slowly to stay", "reacts too slowly to stay"], "ωB97M-V": ["reacts too slowly to stay", "reacts too slowly to stay", "reacts too slowly to stay"]}}, "log10_of_the_precursor's_uptake_on_O-covered Ru_over_that_on_SiO₂": {"without the inhibitor": {"r²SCAN+rVV10": [7.6, 8.0, "7.0 to 9.6"], "rev-vdW-DF2": [8.5, "7.9 to 9.6", "7.5 to 11.0"], "optB88-vdW": [4.5, "4.7 to 6.4", "4.8 to 8.3"], "spread": [4.0, 3.3, 2.7]}}, "at_250_C": {"without the inhibitor": "By r²SCAN+rVV10, on O-covered Ru the precursor binds by 3.4 eV and stays, and is assumed to be taken up at every collision, which is an upper limit, as any barrier on its way in is left out. On SiO₂ the precursor is taken up by reacting (O–H* + Ru(tmm)(CO)₃ → O–Ru(CO)₃(tmm·H)*), at about 10^-4 s⁻¹. Its calculated uptake is at least tenfold faster on O-covered Ru by all 3 methods."}}, "run_times": {"about": "Measured hours of all the calculations that this pair draws on, most of which other records share. A card is a GPU.", "programs": ["dft", "dft", "PET-MAD-S 1.6.0", "dft-python", "simple-dftd3 1.7"], "r²SCAN+rVV10": {"core_hours": 2510.38}, "rev-vdW-DF2": {"core_hours": 310.72}, "optB88-vdW": {"core_hours": 342.27}, "HSE06-D3(BJ)": {"core_hours": 1.42, "card_hours": 0.14}, "ωB97M-V": {"core_hours": 5.22, "card_hours": 0.27}, "searches, and other runs": {"core_hours": 1033.98, "card_hours": 0.31}}}